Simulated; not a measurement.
{"formula": "Cs3TcF7", "space_group": "P4/mbm", "property": "a calculation that gave no result", "of": {"calculation": "magnetocrystalline anisotropy", "settings": {"functional": "r2SCAN", "self-consistent": false}}, "method": {"name": "magnetocrystalline anisotropy, for the crystal as relaxed in r²SCAN", "program": "dft"}, "notes": ["The remaining notes are on the crystal's structure and ground state.", "r²SCAN can choose the wrong magnetic order, or give one to a crystal that really has none."], "caution": "The crystal's structure or ground state is in some doubt; see the notes after the results.", "structure": {"cell": {"a": 8.466, "c": 6.357}, "sites": [["Cs", "2a", 0, 0, 0], ["Cs", "4h", 0.1901, 0.6901, 0.5], ["Tc", "2d", 0, 0.5, 0], ["F", "2b", 0, 0, 0.5], ["F", "4g", 0.1621, 0.6621, 0], ["F", "8k", 0.3873, 0.8873, 0.2196]], "relaxed_in": "r²SCAN", "starting_structure": "a calculated one from the Alexandria database"}, "ground_state": {"method": "r²SCAN", "program": "dft", "energy_above_hull_meV_per_atom": 0, "magnetic_order": "ferromagnetic", "kind_of_order_is_decided_in_this_method": false}, "notes_on_the_results": {"notes": ["The anisotropy is not settled, since the spins' response to spin–orbit coupling could not be solved in second variation. Self-consistent runs, which don't need that response, weren't made.", "The remaining notes are on the crystal's structure and ground state.", "The magnetic order is undecided, since the lowest states are too close to rank with confidence.", "The gap depends on the order: in r²SCAN and on the same k-points, another state, with opposed spins and no net moment, has a gap that is 0.07 eV wider.", "Without a U, the gap in r²SCAN of a compound with moments on an open d shell can be several times too narrow."]}, "run_times": {"this_calculation": ["r²SCAN single point with force-theorem magnetic anisotropy, stopped by an error (22 atoms, 36 k-points, spin-polarised): 46 s on 16 vCPUs (Intel Xeon).", "r²SCAN single point (22 atoms, 36 k-points, spin-polarised): 73 s on 4 vCPUs (Intel Xeon).", "pymatgen, Ewald sums of magnetic dipoles: 1 s on 4 vCPUs (AMD EPYC).", "Together these used 17 vCPU-minutes."]}}